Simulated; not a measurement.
{"formula": "Pd2ZrIn", "space_group": "Fm-3m", "property": "relaxed structure and ground state", "method": {"name": "r²SCAN+D4", "program": "dft", "in_general": "The crystal is relaxed with density functional theory in a plane-wave PAW code, using r²SCAN+D4, with spin. That is r²SCAN, a meta-GGA functional, with the D4 correction for dispersion forces. DFT starts from a learned potential's guess (PET-MAD or PET-OMat) where that lies near the starting structure, and from the starting structure too where the guess goes far. A few collinear magnetic orders are tried wherever a moment survives, and the relaxation keeps the starting symmetry unless such an order lowers it. All this is at 0 K, for perfectly ordered crystals, without zero-point energy, spin–orbit coupling or a Hubbard U. D4 adds an attraction between pairs of atoms, whose strength goes by their elements, their numbers of neighbours and their estimated charges, and a term for triples. For many elements the pairs' strength can change abruptly with the number of neighbours, which put steps of up to 40 meV per atom in the energies of their measured crystals as we scaled the cells. Such steps turned up with Be, Na, Mg, K, Ca, Cr, Mn, Fe, Co, Ni, Rb, Sr, Tc, Ru, Pd, In, Sn, Cs, Ba, Eu, Re, Os, Tl and Pb, though seldom with some of them. Smaller ones, of up to about 7 meV per atom, also turned up with some of the other elements, most often Mo and W."}, "notes": ["The dispersion term of r²SCAN+D4 can change abruptly with an atom's number of neighbours. As we scaled measured crystals' cells, this put steps of up to 23 meV per atom in the energies of some with Pd, and of up to 8 meV per atom in the energies of some with In. We didn't check this crystal or its elements' references for such a step. One could make its cell and energy wrong."], "structure": {"cell": {"a": 6.565}, "sites": [["Pd", "8c", 0.25, 0.25, 0.25], ["Zr", "4a", 0, 0, 0], ["In", "4b", 0.5, 0.5, 0.5]], "relaxed_in": "r²SCAN+D4", "starting_structure": "a calculated one from the Materials Cloud three-dimensional crystals database, as copied in the data set Massive Atomic Diversity", "before_relaxation": {"space_group": "Fm-3m", "cell": {"a": 6.531}, "sites": [["Pd", "8c", 0.25, 0.25, 0.25], ["Zr", "4a", 0, 0, 0], ["In", "4b", 0.5, 0.5, 0.5]]}}, "values": {"volume_Å3_per_atom": 17.69, "density_g_per_cm3": 9.83, "formation_energy_eV_per_atom": -0.755, "band_gap_eV": 0.0, "magnetic_order": "none"}, "notes_on_the_results": {"notes": ["Relaxed Pd₂ZrIn: space group Fm-3m, 4 atoms in the primitive cell, 17.69 Å³ per atom, 9.83 g/cm³", "Neighbours: Pd has 4 In at 2.84 Å, 4 Zr at 2.84 Å and 6 Pd at 3.28 Å. Zr has 8 Pd at 2.84 Å and 6 In at 3.28 Å. In has 8 Pd at 2.84 Å and 6 Zr at 3.28 Å.", "Formation energy: −0.755 eV per atom, from fcc Pd (space group Fm-3m, ferromagnetic in r²SCAN+D4, unlike the real metal; the moments lower it by about 10 meV per atom), ω-Zr (space group P6/mmm; r²SCAN+D4 puts this form 13 meV per atom lower than hcp Zr) and fcc In (space group Fm-3m, not its usual form).", "Magnetism: no moments. No lower state came from starting with parallel or opposed spins.", "Band gap (r²SCAN+D4): none, so it is a metal. The density of states at the Fermi level, averaged over about 0.1 eV, is 0.65 per eV per atom."]}, "run_times": {"this_calculation": ["r²SCAN+D4 single point, 8 runs: from 3 s (4 atoms, 432 k-points, spin-polarised, light settings) to 12 s (8 atoms, 216 k-points, spin-polarised, light settings) on 4 vCPUs (AMD EPYC), summing to 50 s.", "r²SCAN+D4 relaxation, 2 runs (4 atoms): 5 s (8×8×8 k-mesh, 5 steps) and 10 s (14×14×14 k-mesh, 4 steps) on 4 vCPUs (AMD EPYC).", "r²SCAN+D4 single point with band energies (4 atoms, 9×9×9 k-mesh, bands at 108 k-points): 4 s on 4 vCPUs (AMD EPYC).", "Together these used 4.6 vCPU-minutes."]}}